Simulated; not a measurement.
{"formula": "CuFeF6", "space_group": "R-3", "property": "band gap", "method": {"name": "HSE06, without phonons or spin–orbit coupling", "program": "dft", "known_error": "In our tests on 44 magnetic insulators of 3d metals, HSE06 missed the measured gap, mostly an edge of absorption, by 0.7 eV on average, and was usually too wide."}, "notes": ["The least direct gap is taken within one spin.", "Excitations within a partly filled d shell can absorb light far below this gap.", "Coordinates of k are in the reciprocal axes of the conventional cell.", "The remaining notes are on the crystal's structure and ground state.", "r²SCAN+U can choose the wrong magnetic order, or give one to a crystal that really has none."], "values": {"band_gap_eV": 3.06, "gap_type": "indirect", "valence_top_at": "zone-boundary point k = (0.5, 0, 0.5)", "conduction_bottom_at": "zone-boundary point k = (0, 0.5, 1)", "least_direct_gap_eV": 3.21, "least_direct_gap_at": "zone-boundary point k = (0.5, 0, 0.5)", "sizes_of_the_largest_moments_within_atomic_spheres_μB": {"Fe": 4.08, "Cu": 1.29}}, "structure": {"cell": {"a": 4.998, "c": 13.205}, "sites": [["Cu", "3a", 0, 0, 0], ["Fe", "3b", 0, 0, 0.5], ["F", "18f", 0.0036, 0.3873, 0.7494]], "relaxed_in": "r²SCAN+U (U = 2.5 eV on Fe)", "starting_structure": "a calculated one from the Alexandria database"}, "ground_state": {"method": "r²SCAN+U", "program": "dft", "energy_above_hull_meV_per_atom": 0, "band_gap_eV": 1.75, "magnetic_order": "ferrimagnetic"}, "notes_on_the_results": {"notes": ["Both edges belong to the majority spin."]}, "run_times": {"this_property": ["HSE06 single point with band energies (8 atoms, 98 k-points, bands at 4 k-points, spin-polarised): 19 s on 16 vCPUs (AMD EPYC)."]}}